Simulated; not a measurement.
{"formula": "NbNiRhZn", "space_group": "F-43m", "property": "relaxed structure and formation energy", "method": {"name": "r²SCAN", "program": "dft", "known_error": "On alloys and other crystals with few anions or none in our tests, it missed measured formation enthalpies by 0.05 eV per atom and volumes by 1.5% on average. Its competing phases and elements may have used any of our builds. Put on one zero, their energies agreed within 0.13 meV per atom in nine of ten, but about one magnetic run in fifty ended in another state."}, "notes": ["A learned potential took the relaxation's first steps, and DFT finished it. No distortion of lower symmetry was looked for, except any that an order of spins or orbitals brings, so the crystal may be unstable against one.", "The hull is built from a list of measured and predicted phases of these elements, in the same method. Most of those were relaxed by a learned potential and then loosely by DFT, which in a few left the potential's cell as it was.", "In our tests the cohesive energies of 22 transition metals missed by 0.4 eV per atom on average, and a compound carries its elements' errors in proportion.", "The formation energy is relative to bcc Nb, ferromagnetic fcc Ni, fcc Rh and hcp Zn.", "Our list of phases has no other structure of this formula, so none was compared.", "Its gap is called direct or indirect in the zone of the magnetic cell, which is twice as large as the crystal's primitive cell and folds its bands.", "r²SCAN can choose the wrong magnetic order, or give one to a crystal that really has none."], "caution": "Some of these results are doubtful; see the notes after them.", "values": {"formation_energy_eV_per_atom": -0.35, "energy_above_hull_meV_per_atom": 80, "cohesive_energy_eV_per_atom": 4.85, "band_gap_eV": 0.17, "gap_is_direct": false, "least_direct_gap_eV": 0.36, "density_g_per_cm3": 9.49, "volume_Å3_per_atom": 13.99, "magnetic_order": "antiferromagnetic", "kind_of_order_is_decided_in_this_method": true, "net_moment_μB_per_formula_unit": 0.0, "dimensions_of_bonding": 3, "is_polar": false, "nearest_neighbours_Å": {"Nb–Ni": 2.63, "Nb–Rh": 2.63, "Ni–Zn": 2.63}, "neighbours": {"Nb": "4 Ni at 2.63 Å, 4 Rh at 2.63 Å and 6 Zn at 3.04 Å", "Ni": "4 Zn at 2.63 Å, 4 Nb at 2.63 Å and 6 Rh at 3.04 Å", "Rh": "4 Nb at 2.63 Å, 4 Zn at 2.63 Å and 6 Ni at 3.04 Å", "Zn": "4 Ni at 2.63 Å, 4 Rh at 2.63 Å and 6 Nb at 3.04 Å"}, "lowest_mixture_of_other_formulas": [{"formula": "NbRh2Zn", "space_group": "I4/mmm", "share_of_atoms": 0.389, "formation_energy_eV_per_atom": -0.595, "structure_is_from": "OQMD"}, {"formula": "NbNi3", "space_group": "Pmmn", "share_of_atoms": 0.333, "formation_energy_eV_per_atom": -0.281, "structure_is_from": "the Materials Project"}, {"formula": "NbZn2", "space_group": "P6_3/mmc", "share_of_atoms": 0.167, "formation_energy_eV_per_atom": -0.232, "structure_is_from": "the Materials Project"}, {"formula": "NbRh4Zn3", "space_group": "P4/mmm", "share_of_atoms": 0.111, "formation_energy_eV_per_atom": -0.595, "structure_is_from": "Alexandria"}], "energy_above_that_mixture_meV_per_atom": 80}, "structure": {"cell": {"a": 6.071}, "sites": [["Nb", "4a", 0, 0, 0], ["Ni", "4c", 0.25, 0.25, 0.25], ["Rh", "4d", 0.75, 0.75, 0.75], ["Zn", "4b", 0.5, 0.5, 0.5]], "relaxed_in": "r²SCAN", "before_relaxation": {"source": "a calculated one from the Open Quantum Materials Database", "space_group": "F-43m", "cell": {"a": 6.116}, "sites": [["Nb", "4a", 0, 0, 0], ["Ni", "4c", 0.25, 0.25, 0.25], ["Rh", "4d", 0.75, 0.75, 0.75], ["Zn", "4b", 0.5, 0.5, 0.5]]}}, "notes_on_the_results": {"notes": ["Calculated moments can open a gap as narrow as this crystal's in one that is really a metal, as r²SCAN's do in TaSe₂, though a real gap may also be wider."]}, "run_times": {"relaxation_and_ground_state": ["The learned potential PET-OMat, first guess at the structure, which DFT may not use (4 atoms): 14 s on 4 vCPUs (AMD EPYC).", "r²SCAN single point, 12 runs: from 7 s (4 atoms, 8×8×8 k-mesh, light settings) to 24 s (8 atoms, 256 k-points, spin-polarised, light settings) on 4 vCPUs (Intel Xeon), summing to 2.5 min.", "r²SCAN single point (8 atoms, 2,048 k-points, spin-polarised): 61 s on 16 vCPUs (Intel Xeon).", "r²SCAN relaxation (4 atoms, 9×9×9 k-mesh, spin-polarised, 5 steps): 22 s on 4 vCPUs (Intel Xeon).", "r²SCAN relaxation (4 atoms, 16×16×16 k-mesh, spin-polarised, 4 steps): 21 s on 16 vCPUs (Intel Xeon).", "r²SCAN single point with band energies, 4 runs (8 atoms, 2,048 k-points, spin-polarised): from 22 s (bands at 5 k-points) to 46 s (bands at 151 k-points) on 16 vCPUs (Intel Xeon), summing to 2.1 min.", "Together these used 67 vCPU-minutes."]}}